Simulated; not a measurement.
{"film": "amorphous Ta₂O₅", "guest": "Ga", "method": "Plane-wave PAW DFT in our DFT code, at Γ, in fixed periodic cells with one added atom of the guest. Many starts were proposed by a learned potential, and r²SCAN found every structure here, with a cutoff of 330 eV, coarse grids and a held total spin. Energies are single points at those structures, with a free spin and the program's search for lower electronic states, in r²SCAN, r²SCAN+rVV10 and PBEsol at 570 eV, and in HSE06 and DD-PBE0 at 510 eV. (The cutoffs are smooth, and the program's warnings quote their upper ends, 10% higher.) Another method may prefer another site, spin or path than r²SCAN's. DD-PBE0 is PBE0 with 1/ε∞ of exact exchange, here 0.23. A full shell with a wide gap was tested for a magnetic state only in r²SCAN. There is no spin–orbit coupling, and no thermal or zero-point term. A cell's highest filled and lowest empty Kohn–Sham levels are given where they lie at the guest, shifted for its images, which can put them outside the gap.", "cells": "The film is modelled by 6 periodic cells, with no surface, which were chosen from 8 for a low energy and a wide gap. First the learned potential PET-MAD-S 1.6 quenched them from the melt at a median rate of about 70 K/ps, with springs to keep hot anions from pairing. r²SCAN, in an earlier build of our DFT code, then aged each by keeping whichever of over 100 local disturbances lowered it, and r²SCAN+rVV10 relaxed it to zero stress. This record uses 3 of them.", "check_against_measurements": "We found no measured energy of solution or charge level to check these against. Ten ions' bonds in silica, two silicate glasses and As₂Se₃ were a mean of 3.7% from those in X-ray absorption, and mostly too long, which missed our mark of 3%. The measured ions have compensating charges nearby, which these lack, and six are in a glass of another composition.", "known_errors": "Cells scatter by a median 0.14 eV, and in 10 trials another seed's first search moved the stablest energy by a mean of 0.15 eV (each about 6% of a typical one), and at worst by 0.65 eV. In cells four times as large, 9 energies at charge +1 moved by a mean of 0.02 eV (about 1%), 16 at +2 by 0.10 eV (2%), and 10 at higher charges by 0.25 eV (5%), and at worst by 0.53 eV. About a tenth of charged sites have a potential that is centred away from the guest, and can be further off. VASP's r²SCAN, at the same structures, differed from 21 energies of solution by a mean of 0.04 eV (1.5%). A search twice as hard found a site over 0.1 eV lower for 16 of 81 charges, and ended that much higher for 3. Real films have rarer and deeper sites, and other defects, than a few small cells do, and their density may differ.", "film_alone": {"atoms_in_a_cell": {"O": 75, "Ta": 30}, "density_g_per_cm3": 7.82, "r²SCAN_permittivity_at_Γ_as_a_median_of_three_cells": {"static": 22.33, "optical": 4.35}, "gap_at_Γ_eV": {"r²SCAN": 3.74, "r²SCAN+rVV10": 3.73, "PBEsol": 3.27, "HSE06": 4.81, "DD-PBE0": 5.39}}, "definitions": "An energy of solution is that of moving one atom from its own crystal (orthorhombic (α) Ga, relaxed in each semilocal method on a dense mesh), or from the vacuum, to the lowest site found in a cell. Any electrons go to or from the middle of that method's gap. A real contact sets another Fermi level, and each eV higher adds the charge × 1 eV, so a negative energy needn't mean that the metal dissolves. A charge is the whole cell's, and needn't be the guest's oxidation state. Its images are corrected by Kumagai and Oba's scheme. Charges from 0 to +3 were tried. A learned potential relaxed over 100 starts in a cell, in its voids and its bonds, and at each charge r²SCAN relaxed the lowest few and some others. In cell 1 r²SCAN also started from low sites found there for Ir, Mn and Sn. In cell 2 r²SCAN also started from low sites found there for Ni, Sn and V. In cell 3 r²SCAN also started from low sites found there for Al, W and Mn. The guest replaces no atom, so a slow reaction with the film could end lower. A charge has values only if r²SCAN leaves no loose electron, hole or spin in the film in at least half of the cells, though the film's own bonds may take up or give a pair of electrons. A level under 0 or over the gap lies in a band. Two of the film's atoms count as bonded up to 0.33 Å over their covalent radii's sum, unless both are Si, Ge, B or P and they share two or more N, O or C neighbours. A bond is listed as broken or made only if their distance also changes by over 0.5 Å, and a metal's contacts with metals, Si or Ge aren't listed.", "stablest_charge_at_mid-gap": {"r²SCAN": "+3", "r²SCAN+rVV10": "+3", "PBEsol": "+3", "HSE06": "+3", "DD-PBE0": "+3"}, "its_mean_energy_of_solution_eV": {"from_its_crystal": {"r²SCAN": -2.43, "r²SCAN+rVV10": -2.57, "PBEsol": -2.16}, "from_the_free_atom": {"r²SCAN": -5.27, "r²SCAN+rVV10": -5.6, "PBEsol": -5.22, "HSE06": -5.67, "DD-PBE0": -5.58}}, "references'_moments_μB": {"the_free_atom": 1.0}, "mean_charge_levels_over_the_valence_edge_eV": {"r²SCAN": {"+3/+1": 2.83}, "r²SCAN+rVV10": {"+3/+1": 2.81}, "PBEsol": {"+3/+1": 2.47}, "HSE06": {"+3/+1": 3.62}, "DD-PBE0": {"+3/+1": 3.87}}, "methods_agree_on": {"the_stablest_charge": true, "the_sign_from_its_crystal": true, "the_sign_from_the_free_atom": true}, "by_charge": {"+1": {"mean_from_its_crystal_eV": {"r²SCAN": -0.51, "r²SCAN+rVV10": -0.69, "PBEsol": -0.5}, "mean_from_the_free_atom_eV": {"r²SCAN": -3.35, "r²SCAN+rVV10": -3.72, "PBEsol": -3.56, "HSE06": -3.25, "DD-PBE0": -3.23}, "r²SCAN_lowest_sites": {"cell 1": {"from_its_crystal_eV": -0.7, "charge_correction_in_that_eV": 0.05, "film's_bonds_changed": "none", "neighbours_Å": "O 1.95, O 2.00, O 2.02, Ta 2.64", "guest's_Bader_charge_e": 1.08, "cell's_moment_μB": 0, "highest_filled_level": {"over_the_film's_valence_edge_eV": 1.51, "share_on_the_guest": 0.36}, "atoms_within_3.6_Å_of_the_guest_xyz": "O 0.00 1.62 -1.08; O 0.33 -1.29 -1.49; O 1.49 1.05 0.89; Ta -1.07 -1.35 2.00; O -1.24 0.61 2.30; O 0.88 -1.05 2.37; O -1.91 -0.01 -2.11; Ta 1.69 2.71 -0.33; O 2.70 -1.91 -0.27; Ta -1.58 1.95 -2.20; Ta 1.88 0.53 2.73; O -0.61 -3.07 1.22; O 2.70 1.48 -1.49; Ta -1.06 -1.49 -2.90; O -2.87 -1.43 1.44; Ta 2.04 -2.08 -2.01"}, "cell 2": {"from_its_crystal_eV": -0.36, "charge_correction_in_that_eV": 0.07, "film's_bonds_changed": "none", "neighbours_Å": "O 2.12, O 2.40", "guest's_Bader_charge_e": 0.87, "cell's_moment_μB": 0, "highest_filled_level": {"over_the_film's_valence_edge_eV": 1.1, "share_on_the_guest": 0.53}, "atoms_within_3.6_Å_of_the_guest_xyz": "O -1.79 0.87 -0.73; O 0.35 2.33 -0.46; O -2.01 -1.04 1.40; O 0.25 -2.52 0.95; O 1.30 -1.21 -2.31; O 2.75 0.95 0.44; O -1.30 1.57 2.16; O 1.21 0.31 2.90; Ta -1.47 2.93 -1.01; Ta 2.15 2.74 0.09; Ta -1.76 -2.89 0.95; O 3.24 -1.27 -0.57; O -2.78 -2.05 -0.77"}, "cell 3": {"from_its_crystal_eV": -0.46, "charge_correction_in_that_eV": 0.07, "film's_bonds_changed": "none", "neighbours_Å": "O 1.99, O 2.02, O 2.28, Ta 2.94", "guest's_Bader_charge_e": 0.88, "cell's_moment_μB": 0, "highest_filled_level": {"over_the_film's_valence_edge_eV": 1.08, "share_on_the_guest": 0.46}, "atoms_within_3.6_Å_of_the_guest_xyz": "O 0.39 -1.31 1.44; O -0.44 -1.18 -1.59; O 2.04 -0.54 -0.88; Ta 0.45 2.58 1.33; O 1.26 1.19 2.39; O -1.33 2.18 1.55; O -2.90 -0.77 -0.67; Ta 1.19 -0.84 -2.73; O 1.07 1.00 -2.81; O -2.31 -1.34 2.08; Ta 1.57 -0.54 2.99; O 0.04 3.43 -0.43; Ta -2.27 -1.27 -2.33"}}}, "+3": {"mean_from_its_crystal_eV": {"r²SCAN": -2.43, "r²SCAN+rVV10": -2.57, "PBEsol": -2.16}, "mean_from_the_free_atom_eV": {"r²SCAN": -5.27, "r²SCAN+rVV10": -5.6, "PBEsol": -5.22, "HSE06": -5.67, "DD-PBE0": -5.58}, "r²SCAN_lowest_sites": {"cell 1": {"from_its_crystal_eV": -2.53, "charge_correction_in_that_eV": 0.51, "film's_bonds_changed": {"made": {"Ta–O": 1}}, "neighbours_Å": "O 1.82, O 1.84, O 1.84, O 1.87", "guest's_Bader_charge_e": 2.0, "cell's_moment_μB": 0, "atoms_within_3.6_Å_of_the_guest_xyz": "O -0.26 -1.77 -0.32; O 1.70 0.46 0.51; O -1.27 0.92 0.95; O -0.43 1.12 -1.43; O 0.52 -0.06 2.85; O 2.03 0.32 -2.21; Ta -1.64 2.54 -0.37; O 0.25 3.12 0.12; Ta -1.27 0.42 2.87; O -0.50 -0.97 -3.03; Ta -1.23 -2.27 -2.00; Ta 3.16 0.58 -0.82; Ta 0.32 0.93 -3.23; O -2.40 -1.01 2.26; Ta 2.45 0.35 2.49"}, "cell 2": {"from_its_crystal_eV": -2.08, "charge_correction_in_that_eV": 0.37, "film's_bonds_changed": {"broken": {"Ta–O": 7}, "made": {"Ta–O": 7}}, "neighbours_Å": "O 1.83, O 1.85, O 1.90, O 2.02, O 2.13", "guest's_Bader_charge_e": 2.05, "cell's_moment_μB": 0, "atoms_within_3.6_Å_of_the_guest_xyz": "O 0.57 -0.79 -1.55; O 1.08 -0.13 1.50; O -1.55 0.72 -0.81; O -1.33 -1.09 1.06; O 0.62 1.96 -0.54; O -0.99 1.43 1.88; Ta -1.20 2.73 -1.11; O 0.60 -3.10 0.54; O 3.13 0.72 0.20; Ta -2.34 0.06 2.44; Ta -1.43 -3.01 0.84; Ta 0.46 1.46 3.09; O -2.83 -1.82 -0.81; O 1.86 2.29 1.81; Ta 0.35 -0.87 -3.40; Ta 2.45 2.54 -0.16"}, "cell 3": {"from_its_crystal_eV": -2.68, "charge_correction_in_that_eV": 0.33, "film's_bonds_changed": {"broken": {"Ta–O": 5}, "made": {"Ta–O": 7}}, "neighbours_Å": "O 1.80, O 1.86, O 1.87, O 1.91", "guest's_Bader_charge_e": 2.0, "cell's_moment_μB": 0, "atoms_within_3.6_Å_of_the_guest_xyz": "O -1.49 0.60 -0.83; O -0.23 -0.35 1.81; O 1.60 0.97 -0.07; O -0.02 -1.58 -1.08; O -1.59 2.15 1.12; O 2.03 -1.96 0.69; O 2.46 -0.78 -1.75; Ta 1.45 -1.49 2.42; Ta 1.83 -2.52 -1.23; O 2.31 0.29 2.53; Ta 2.33 1.95 1.68; Ta -2.94 1.94 -0.15; O 0.75 2.81 1.99; Ta -1.98 0.81 -2.81"}}}}, "charges_with_no_value": {"0": "In r²SCAN an electron lies in the film, away from the guest, in most or all of the cells.", "+2": "In r²SCAN an electron lies in the film, away from the guest, in most or all of the cells."}, "run_times": ["the guest's starting places, by geometry alone, 3 runs: 8 s each on 4 vCPUs (Intel Xeon).", "relaxations with a learned potential, and not DFT, 24 runs (106 atoms): 5 to 17 s each on one shared H100.", "relaxations at each charge, in r²SCAN at the searches' cutoff, in our DFT code, 3 runs (106 atoms): 1,288 to 2,639 s each on 8 vCPUs (AMD EPYC 9755).", "relaxations at each charge, in r²SCAN at the searches' cutoff, in our DFT code, 8 runs (106 atoms): 87 to 554 s each on 4 vCPUs (AMD EPYC 9755, Intel Xeon).", "relaxations of the film with the guest taken out, in r²SCAN at the searches' cutoff, in our DFT code, 4 runs (105 atoms): 111 to 1,018 s each on 4 vCPUs (AMD EPYC 9755, Intel Xeon).", "single points in r²SCAN, with the search for lower states, in our DFT code, 3 runs (105 atoms): 97 to 126 s each on 8 vCPUs (AMD EPYC 9755).", "single points in r²SCAN, then r²SCAN+rVV10, then PBEsol, with the search for lower states, in our DFT code, 9 runs (105 to 106 atoms): 105 to 244 s each on 8 vCPUs (AMD EPYC, AMD EPYC 9755).", "single points in HSE06, then DD-PBE0, with the search for lower states, in our DFT code, 3 runs (105 atoms): 15 to 18 s each on one H200.", "single points in HSE06, then DD-PBE0, with the search for lower states, in our DFT code, 6 runs (106 atoms): 17 to 23 s each on one H100.", "the free atom in r²SCAN, in our DFT code (1 atoms): 166 s on 8 vCPUs (AMD EPYC).", "the free atom in r²SCAN+rVV10, in our DFT code (1 atoms): 173 s on 8 vCPUs (AMD EPYC).", "the free atom in PBEsol, in our DFT code (1 atoms): 154 s on 8 vCPUs (AMD EPYC).", "the free atom in HSE06, in our DFT code (1 atoms): 164 s on 8 vCPUs (AMD EPYC).", "the free atom in DD-PBE0, in our DFT code (1 atoms): 427 s on 8 vCPUs (AMD EPYC).", "the guest's own crystal, relaxed in r²SCAN, in our DFT code (4 atoms): 36 s on 8 vCPUs (AMD EPYC).", "the guest's own crystal, relaxed in r²SCAN+rVV10, in our DFT code (4 atoms): 31 s on 8 vCPUs (AMD EPYC).", "the guest's own crystal, relaxed in PBEsol, in our DFT code (4 atoms): 22 s on 8 vCPUs (AMD EPYC)."]}